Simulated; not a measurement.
{"formula": "Zr5NbRh4", "space_group": "P4/mmm", "property": "orbital make-up of the electronic states", "method": {"name": "r²SCAN, with Löwdin's projections of the states", "program": "our DFT code", "known_error": "In our tests on 61 crystals, our DFT code and VASP agreed within 0.05 eV on a centre and 1 point on a share nine times in ten, but another choice of orbitals often changes a share by 10 to 60% of itself, and typically moves a centre by 0.1 eV, or by 0.3 for an early metal's d and 0.7 for a metal's p."}, "notes": ["Our DFT code projects the states on free atoms' orbitals, made orthogonal by Löwdin's method, and our own script averages over energy, so counts and shares are approximate.", "A shell's centre is the mean energy of the middle 80% of its filled states, over all its element's atoms, and its marks are the means around their 10% and 90% points. Its count includes its share of the bonds, so a formally empty shell has one too.", "Energies are from the Fermi level, and states are counted down to −12 eV, or −17 for Zr 4d and Nb 4d. A shell may have gaps between its marks, so its centre is a mean and needn't be a level. Weight in a distant band can pull a mark far out, and the centre too.", "Densities of states are of both spins, and are converged to about 5%, except beside narrow peaks and in dips. Those at the Fermi level are averaged over about 0.1 eV, so beside a steep edge they take in its tail.", "The rest of the states lies in shells that aren't named, such as most elements' outer s, or in no orbital, as between the atoms. Most metals' empty p shells aren't projected on, so their neighbours' counts and shares take in part of that weight."], "values": {"filled_shells": {"Zr 4d": {"electrons_per_atom": 2.9, "centre_eV": -2.61, "lower_mark_eV": -4.6, "upper_mark_eV": -0.4}, "Nb 4d": {"electrons_per_atom": 4.4, "centre_eV": -1.47, "lower_mark_eV": -3.1, "upper_mark_eV": -0.3}, "Rh 4d": {"electrons_per_atom": 8.3, "centre_eV": -3.2, "lower_mark_eV": -4.5, "upper_mark_eV": -1.6}}, "states_at_the_fermi_level_per_eV_per_atom": 0.78, "mean_states_per_eV_per_atom_in_ranges_from_the_fermi_level": {"−1.5 to 0 eV": 0.72, "−0.3 to 0 eV": 0.72, "0 to 0.3 eV": 0.88, "0 to 1.5 eV": 1.13}, "shares_at_the_fermi_level_percent": {"Zr 4d": 47, "Rh 4d": 25, "Nb 4d": 16, "the rest": 12}, "states_at_the_fermi_level_per_eV_per_atom_of_its_element": {"Zr 4d": 0.73, "Nb 4d": 1.29, "Rh 4d": 0.48}}, "structure": {"cell": {"a": 3.336, "c": 16.301}, "sites": [["Zr", "1a", 0, 0, 0], ["Zr", "2g", 0, 0, 0.1954], ["Zr", "2g", 0, 0, 0.3928], ["Nb", "1d", 0.5, 0.5, 0.5], ["Rh", "2h", 0.5, 0.5, 0.0974], ["Rh", "2h", 0.5, 0.5, 0.2884]], "relaxed_in": "r²SCAN", "starting_structure": "a calculated one from the Alexandria database"}, "ground_state": {"method": "r²SCAN", "program": "our DFT code", "energy_above_hull_meV_per_atom": 56, "magnetic_order": "none"}, "notes_on_the_results": {"notes": ["Within 1.5 eV of the Fermi level the density of states, per eV and atom and averaged over about 0.1 eV, is highest (1.39) at +1.35 eV. Within 1.5 eV of the Fermi level it is lowest (0.60) at −1.15 eV."]}, "run_times": {"this_property": ["Our DFT code, r²SCAN single point with density of states (10 atoms, 363 k-points, 1,600-point k-mesh for the density of states): 20 s on 16 vCPUs (AMD EPYC)."]}}